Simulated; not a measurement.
{"formula": "Cu3V4S8", "space_group": "Cm", "property": "magnetic moments under pressure", "method": {"name": "r²SCAN, from cells of slightly less and more volume with the shape and atoms relaxed, at 0 K", "program": "dft", "known_error": "In our tests of r²SCAN on three strongly magnetic metals, the net moment's fall with pressure was within 12% of the measured one in two of them, but three times too small in YFe₂, and in 29 crystals whose d ln m/d ln V was 1 or more, another meta-GGA found no magnetic order in half, and typically differed by a factor of two in the rest."}, "notes": ["The remaining notes are on the crystal's structure and ground state.", "Without a U, r²SCAN can turn an insulating sulfide or selenide with moments into a metal, as r²SCAN did GaV₄S₈ in our tests, though most such metals had no gap in HSE06 either.", "r²SCAN can give a metal moments that are too large, or that the real one lacks, and can choose the wrong order."], "caution": "Some of these results are doubtful; see the notes after them.", "values": {"log_moment_slope_with_log_volume": 0.49, "hydrostatic_bulk_modulus_GPa": 84.9}, "structure": {"cell": {"a": 12.193, "b": 6.906, "c": 7.264, "beta": 123.8}, "sites": [["Cu", "2a", 0, 0, 0], ["Cu", "4b", 0.2412, 0.2444, 0.0008], ["V", "2a", 0.3554, 0, 0.5824], ["V", "2a", 0.8371, 0, 0.5677], ["V", "4b", 0.1092, 0.2765, 0.561], ["S", "2a", 0.0912, 0, 0.7892], ["S", "2a", 0.1183, 0, 0.3636], ["S", "2a", 0.6056, 0, 0.3193], ["S", "2a", 0.5984, 0, 0.8072], ["S", "4b", 0.3479, 0.2494, 0.8139], ["S", "4b", 0.3691, 0.2474, 0.365]], "relaxed_in": "r²SCAN", "starting_structure": "a measured one from the Crystallography Open Database"}, "ground_state": {"method": "r²SCAN", "program": "dft", "energy_above_hull_meV_per_atom": 73, "magnetic_order": "ferromagnetic", "kind_of_order_is_decided_in_this_method": false}, "notes_on_the_results": {"notes": ["With 2% less and more volume (steps of 0.02 in ln V), and the shape and atoms relaxed, in the same magnetic order, the pressure changes by +1.76 and −1.64 GPa, which is a bulk modulus of 84.9 GPa. Each 1% of volume changes a by 0.36%, b by 0.41% and c by 0.28%, and the angles too.", "The integral of the spin density's size, which is 0.61 μB per atom, changes by −0.97% when squeezed and by +0.99% when stretched, so d ln m/d ln V is 0.49. The net moment doesn't change.", "Its elastic constants didn't settle whether the structure is mechanically stable, and these results are for it with its symmetry kept.", "The remaining notes are on the crystal's structure and ground state.", "Its volume ends 6% larger than in the measured structure from which it began, which is beyond the usual error.", "The magnetic order is undecided, since the lowest states are too close to rank with confidence."]}, "run_times": {"this_property": ["r²SCAN relaxation in a fixed cell, 7 runs (15 atoms, 7×7×7 k-mesh, spin-polarised): from 95 s (2 steps) to 4.3 min (5 steps) on 16 vCPUs (AMD EPYC), summing to 20 min."]}}